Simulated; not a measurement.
{"formula": "Cu2B2SeS3", "space_group": "C2", "property": "infrared spectrum", "method": {"name": "r²SCAN, from the harmonic vibrations at Γ and the Born charges", "program": "dft", "known_error": "In our tests of r²SCAN on 200 measured infrared and Raman lines of 41 crystals, half of the frequencies were within 1.6% and nine in ten within 7%, soft ones worst, but no intensity was compared with a measurement."}, "notes": ["By symmetry, the optical modes are 10A + 11B, seen in both Raman and infrared spectra.", "Only a few kinds of bond are examined in naming a mode's motion, so it may also stretch others.", "The lines are at their harmonic, transverse frequencies. Stability away from Γ wasn't calculated. Intensities are areas, averaged over directions and for a mole of the formula as it's written. A relative one has the largest as 100. Brackets give the direction of the field that is absorbed. Only the main shares of the kinetic energy are given.", "The remaining notes are on the crystal's structure and ground state.", "r²SCAN puts Cu's and Ag's filled d levels too high, so such a compound's gap is typically 0.6 to 1.1 eV too narrow, and can close."], "caution": "Some of these results are doubtful; see the notes after them.", "values": {"infrared_active_lines": 21, "strongest_line_cm-1": 533, "its_intensity_km_per_mol": 707, "total_intensity_km_per_mol": 2444, "highest_polar_longitudinal_frequency_cm-1": 669, "lines": [{"frequency_cm-1": 90, "symmetry": "B (⊥ b)", "relative_intensity": 0, "raman_active": true, "kinetic_energy": "Cu 76%"}, {"frequency_cm-1": 102, "symmetry": "A (∥ b)", "relative_intensity": 0, "raman_active": true, "kinetic_energy": "Cu 78%"}, {"frequency_cm-1": 124, "symmetry": "A (∥ b)", "relative_intensity": 0, "raman_active": true, "kinetic_energy": "Cu 95%"}, {"frequency_cm-1": 154, "symmetry": "B (⊥ b)", "relative_intensity": 0, "raman_active": true, "kinetic_energy": "Cu 54%, Se 30%"}, {"frequency_cm-1": 187, "symmetry": "B (⊥ b)", "relative_intensity": 3, "raman_active": true, "kinetic_energy": "Cu 54%, S 23%, Se 16%"}, {"frequency_cm-1": 189, "symmetry": "A (∥ b)", "relative_intensity": 3, "raman_active": true, "kinetic_energy": "Cu 63%, Se 17%, S 15%"}, {"frequency_cm-1": 238, "symmetry": "B (⊥ b)", "relative_intensity": 0, "raman_active": true, "kinetic_energy": "Se 57%, Cu 21%, S 18%"}, {"frequency_cm-1": 265, "symmetry": "A (∥ b)", "relative_intensity": 1, "raman_active": true, "kinetic_energy": "S 42%, Se 41%"}, {"frequency_cm-1": 294, "symmetry": "B (⊥ b)", "relative_intensity": 0, "raman_active": true, "kinetic_energy": "S 55%, Se 28%"}, {"frequency_cm-1": 309, "symmetry": "A (∥ b)", "relative_intensity": 0, "raman_active": true, "kinetic_energy": "S 85%"}, {"frequency_cm-1": 335, "symmetry": "B (⊥ b)", "relative_intensity": 1, "raman_active": true, "kinetic_energy": "S 88%"}, {"frequency_cm-1": 350, "symmetry": "B (⊥ b)", "relative_intensity": 3, "raman_active": true, "kinetic_energy": "S 93%"}, {"frequency_cm-1": 352, "symmetry": "A (∥ b)", "relative_intensity": 0, "raman_active": true, "kinetic_energy": "S 88%"}, {"frequency_cm-1": 381, "symmetry": "A (∥ b)", "relative_intensity": 0, "raman_active": true, "kinetic_energy": "S 94%"}, {"frequency_cm-1": 399, "symmetry": "B (⊥ b)", "relative_intensity": 1, "raman_active": true, "kinetic_energy": "S 90%"}, {"frequency_cm-1": 533, "symmetry": "B (⊥ b)", "relative_intensity": 100, "raman_active": true, "kinetic_energy": "B 79%, S 18%", "motion": "stretches B–Se and B–S"}, {"frequency_cm-1": 559, "symmetry": "A (∥ b)", "relative_intensity": 16, "raman_active": true, "kinetic_energy": "B 86%", "motion": "stretches B–S"}, {"frequency_cm-1": 564, "symmetry": "B (⊥ b)", "relative_intensity": 41, "raman_active": true, "kinetic_energy": "B 82%, S 18%", "motion": "stretches B–S"}, {"frequency_cm-1": 608, "symmetry": "A (∥ b)", "relative_intensity": 15, "raman_active": true, "kinetic_energy": "B 95%", "motion": "stretches B–S and B–Se"}, {"frequency_cm-1": 636, "symmetry": "A (∥ b)", "relative_intensity": 71, "raman_active": true, "kinetic_energy": "B 87%", "motion": "stretches B–S"}, {"frequency_cm-1": 643, "symmetry": "B (⊥ b)", "relative_intensity": 88, "raman_active": true, "kinetic_energy": "B 85%", "motion": "stretches B–S"}]}, "structure": {"cell": {"a": 10.436, "b": 5.014, "c": 5.116, "beta": 118.37}, "sites": [["Cu", "4c", 0.1335, 0, 0.8728], ["B", "4c", 0.1283, 0.5226, 0.3879], ["Se", "2a", 0, 0.3104, 0], ["S", "2b", 0, 0.7168, 0.5], ["S", "4c", 0.2499, 0.7674, 0.3059]], "relaxed_in": "r²SCAN", "starting_structure": "a calculated one from the Open Quantum Materials Database"}, "ground_state": {"method": "r²SCAN", "program": "dft", "energy_above_hull_meV_per_atom": 21, "magnetic_order": "none"}, "notes_on_the_results": {"notes": ["The second strongest line, at 643 cm⁻¹, is 88% as strong as the strongest, so a small error could make them change places.", "The Born charges, as means over directions and each element's atoms, are 0.56 for Cu, 1.84 for B, −1.01 for Se and −1.27 for S. A line's dipole needn't follow from the mean Born charges, since their principal values run from −1.63 to −0.63 for Se and from −2.01 to −0.77 for S."]}, "run_times": {"this_property": ["r²SCAN DFPT Γ-point phonons, permittivity and Born charges with their ground state (8 atoms, 128 k-points, further k-points of its own for the field's response): 28 s on 16 vCPUs (AMD EPYC)."]}}